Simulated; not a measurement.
{"material": "amorphous SiO₂/largely crystalline HfO₂ with an oxide layer of 50% Dy and 50% In, at 3.6×10¹⁴ cations/cm²", "family": "thinner and thicker dipole layers between amorphous silica and largely crystalline hafnia", "design": {"dopant": "Dy", "codopant": "In", "share": 50, "cations": 4}, "added_cations_1e14_per_cm2": {"Dy": 1.81, "In": 1.81}, "method": "Learned potentials made this structure. NEP89 quenched the two films, and PET-MAD relaxed them, and then, with every mass set to 25 u, melted the middle of the stack at 5000 K, held it at 3200 K for 4.5 ps, cooled it to 1400 K in 9 ps and then to 100 K, and relaxed it. r²SCAN in our DFT code at 500 eV (PAW, Γ point, dipole correction) then relaxed it for up to 12 steps, towards 0.12 eV/Å. Atoms tagged 0 stayed where the potentials put them, and those tagged 2 moved as one body. The undoped stacks' and crystalline oxides' values were calculated beforehand in our DFT code, with the same PAW files. A threshold shift is the vacuum step of a blank, which is the same stack with a layer of HfO₂, less this stack's. The learned potential is poor for open 4f shells, so it melted Y in place of Dy, and only the DFT relaxation tells the two apart. There Dy is trivalent, with its 4f electrons held in the core, so their levels are left out of the gap. The blank's layer has as many cations as this one. What HSE06 adds to the blank is taken from a blank with eight. No cell was tested for whether bonds still join the silica to the hafnia.", "check_against_measurements": "At this dose the method failed its check. With La, Al and Y, mean shifts from the blank were 0.165 V off, where predicting no shift gives 0.166, though the three came out in the measured order. From the stack with no layer, which wasn't the check's zero, they were 0.05 V off. The measured values were interpolated or scaled from other doses, and the other elements and quantities are unchecked at this one. Measured with Dy alone, in other stacks: about −0.25 V from a 1 nm cap, of which an unknown share reached the interface (Van Elshocht et al., Journal of Vacuum Science and Technology B 27, 209, 2009). No measured shift was compared for In.", "limits": "There is no silicon channel, gate metal or fixed charge, and the layer was put at the interface by hand. The potentials have no explicit long-range electrostatics. PET-MAD's energies favour large dipoles more than r²SCAN's do, so it probably exaggerates differences between layers. The slab's free faces can set its gap. The melt's height is fixed by an assumed volume for each oxide, which the added thickness mostly repeats.", "note": "This is one small glass. Its step scatters from glass to glass by 0.6 to 1.2 V, depending on the layer, so only the mean of many is a prediction. A state's shares are as our DFT code divides it among the atoms, and another division would give other shares.", "caution": "Some of these results are doubtful; see the notes after them.", "zero_of_the_shifts": "The blank only adds HfO₂ to HfO₂, which should shift nothing, yet its vacuum step lies 0.21 ± 0.05 V from that of the stack with no layer, for an unknown cause. So the zero of these shifts is unsure by about that much, and those from the blank were mostly more negative than the measured ones. This layer's mean shift is negative from the blank and positive from the stack with no layer, so the calculation doesn't show which way it moves a threshold.", "threshold_shift_of_all_cells_V": {"mean": -0.118, "standard_error": 0.064, "cells": 128, "mean_from_the_stack_with_no_layer": 0.095}, "r2SCAN": {"vacuum_step_hafnia_less_silica_eV": -2.095, "slab_gap_eV": 2.866, "highest_filled_state_shares": {"O": 0.95, "Si": 0.04, "Hf": 0.0, "In": 0.0, "Dy": 0.01}, "lowest_empty_state_shares": {"O": 0.56, "Si": 0.01, "Hf": 0.16, "In": 0.27, "Dy": 0.01}, "threshold_shift_V": -0.221, "largest_force_left_eV_per_angstrom": 0.068, "dopants": {"Dy": {"effective_coordination_number": 4.33, "oxygen_bond_angstrom": 2.223, "share_of_its_oxygens_on_Si": 0.56, "share_of_its_oxygens_on_Hf": 0.56}, "In": {"effective_coordination_number": 4.82, "oxygen_bond_angstrom": 2.128, "share_of_its_oxygens_on_Si": 0.33, "share_of_its_oxygens_on_Hf": 0.78}}, "Si_O_Si_bridges": 40, "oxygens_on_one_Si": 15, "O_O_bonds": 0}, "structure_from_the_learned_potentials": {"cell_angstrom": [10.5, 10.5, 28.0], "elements": "O O Si O Si O O O O O Si Si O O O O O O O Si O O Si O O O O O Si O O O O Si O Si O Si O O Si O O O Si O O O Si O Si Si Si Si Si O O O O O O O O O Si Si Si Si O Si O Si Hf O O O Hf Hf O O O O O O Hf Hf O O O O O O O O O O O O O O O Hf Hf O O Hf Hf O O Hf Hf O O O Hf O O Hf Hf Hf O Hf O O O O O Hf O O Hf Hf O Hf O O O O Hf Hf O O Hf Hf O O In O O O Dy O In Dy", "tags": "0001001101111000001110110011010100000101011001001011111111001111100000001122122121212221211112212222221121111222212211221121211222112111121211121111111111", "positions_angstrom": [[3.497, 2.172, 6.465], [4.709, 10.22, 8.792], [0.591, 2.062, 8.827], [7.402, 2.55, 9.594], [2.102, 1.363, 6.475], [1.678, 7.81, 5.367], [0.632, 1.998, 10.397], [3.007, 0.84, 10.454], [9.574, 1.588, 8.483], [8.689, 0.461, 10.633], [6.947, 4.025, 9.972], [9.473, 5.238, 11.649], [5.674, 3.797, 11.226], [1.025, 2.388, 5.81], [9.637, 4.157, 6.558], [4.038, 8.484, 6.019], [7.383, 0.137, 8.434], [5.687, 0.768, 6.625], [5.22, 8.323, 10.595], [4.37, 4.86, 11.877], [9.851, 6.472, 10.696], [10.448, 8.305, 9.1], [4.389, 1.006, 9.758], [8.122, 4.631, 10.916], [1.365, 6.654, 7.748], [8.922, 6.267, 8.179], [7.85, 8.013, 9.891], [2.435, 7.86, 10.01], [2.509, 8.99, 6.125], [9.566, 7.915, 15.111], [2.26, 10.498, 5.6], [5.443, 1.165, 11.01], [4.19, 7.248, 8.396], [8.236, 1.189, 9.302], [9.948, 6.637, 5.832], [6.011, 10.142, 7.766], [7.526, 5.428, 6.138], [4.014, 7.412, 9.983], [5.747, 3.474, 6.54], [7.139, 9.454, 12.059], [4.978, 2.168, 7.08], [9.157, 5.776, 13.192], [0.236, 4.263, 11.8], [4.911, 2.234, 8.723], [9.001, 5.64, 6.687], [7.281, 1.56, 12.623], [5.216, 6.1, 6.5], [1.629, 1.094, 8.024], [1.484, 3.773, 12.734], [0.963, 3.523, 8.187], [6.765, 8.192, 11.11], [9.228, 7.269, 9.43], [5.804, 2.134, 12.233], [5.728, 9.345, 15.859], [8.111, 0.25, 12.103], [4.238, 5.979, 10.736], [4.917, 5.307, 13.349], [2.675, 8.804, 16.715], [6.573, 4.87, 8.593], [2.074, 9.091, 7.678], [3.048, 4.979, 16.898], [4.869, 2.45, 13.465], [1.568, 2.256, 13.182], [7.35, 9.114, 15.37], [8.16, 7.78, 15.961], [6.244, 4.941, 6.986], [4.938, 7.596, 7.028], [1.471, 7.997, 8.673], [6.199, 8.6, 7.3], [1.042, 6.544, 6.149], [1.518, 5.007, 5.865], [0.704, 3.779, 6.585], [9.855, 9.077, 18.525], [8.334, 1.349, 15.414], [6.363, 6.42, 20.817], [9.863, 3.897, 20.628], [6.195, 4.02, 18.394], [8.113, 5.304, 21.11], [8.109, 9.183, 22.563], [8.173, 10.31, 19.014], [6.363, 3.895, 20.626], [9.69, 10.41, 16.964], [2.862, 6.419, 20.819], [4.588, 9.194, 14.749], [4.612, 5.305, 21.11], [1.111, 0.057, 21.095], [8.116, 6.744, 22.63], [7.698, 2.605, 17.714], [9.862, 1.176, 20.81], [7.432, 6.438, 15.437], [5.719, 8.141, 16.97], [2.936, 4.17, 12.039], [5.284, 5.73, 18.831], [4.61, 9.184, 22.567], [4.613, 6.744, 22.633], [1.259, 5.155, 18.946], [6.36, 9.148, 20.614], [4.611, 3.93, 22.579], [9.863, 6.422, 20.808], [4.61, 1.489, 22.624], [9.863, 9.15, 20.612], [6.363, 7.894, 22.2], [2.785, 9.372, 18.569], [4.646, 9.88, 18.994], [2.862, 9.145, 20.613], [7.754, 3.236, 15.527], [9.938, 4.505, 18.104], [1.216, 10.472, 15.176], [1.721, 7.098, 15.144], [1.111, 5.305, 21.108], [9.863, 7.892, 22.195], [1.113, 3.931, 22.58], [1.112, 1.488, 22.626], [2.833, 2.296, 16.661], [2.862, 7.894, 22.2], [2.862, 1.171, 20.808], [9.498, 0.027, 12.9], [7.697, 0.702, 17.291], [9.862, 2.638, 22.208], [6.362, 2.637, 22.206], [4.535, 3.048, 18.694], [2.662, 3.607, 18.308], [8.111, 3.93, 22.582], [8.139, 5.016, 18.903], [2.861, 3.895, 20.624], [7.349, 3.91, 13.752], [3.572, 7.475, 18.618], [4.611, 0.055, 21.094], [1.108, 6.743, 22.63], [6.362, 1.172, 20.812], [6.935, 5.783, 13.624], [2.064, 6.772, 17.241], [8.112, 1.488, 22.628], [2.543, 8.948, 14.628], [1.109, 0.049, 18.844], [5.922, 3.875, 16.263], [0.174, 6.024, 16.9], [1.111, 9.183, 22.566], [0.005, 5.91, 14.89], [8.112, 0.058, 21.094], [5.883, 0.275, 16.597], [9.375, 4.263, 15.986], [5.483, 7.805, 18.848], [2.862, 2.637, 22.204], [8.485, 7.922, 17.546], [6.855, 6.887, 12.032], [9.665, 10.105, 14.838], [1.353, 4.656, 14.122], [0.612, 2.854, 17.982], [2.01, 9.245, 12.841], [3.959, 3.528, 15.187], [1.001, 7.972, 18.544], [1.074, 1.167, 16.872], [1.381, 0.607, 11.811]]}, "structure_after_r2SCAN": {"cell_angstrom": [10.5, 10.5, 28.0], "elements": "O O Si O Si O O O O O Si Si O O O O O O O Si O O Si O O O O O Si O O O O Si O Si O Si O O Si O O O Si O O O Si O Si Si Si Si Si O O O O O O O O O Si Si Si Si O Si O Si Hf O O O Hf Hf O O O O O O Hf Hf O O O O O O O O O O O O O O O Hf Hf O O Hf Hf O O Hf Hf O O O Hf O O Hf Hf Hf O Hf O O O O O Hf O O Hf Hf O Hf O O O O Hf Hf O O Hf Hf O O In O O O Dy O In Dy", "tags": "0001001101111000001110110011010100000101011001001011111111001111100000001122122121212221211112212222221121111222212211221121211222112111121211121111111111", "positions_angstrom": [[3.497, 2.172, 6.465], [4.709, 10.22, 8.792], [0.591, 2.062, 8.827], [7.414, 2.548, 9.586], [2.102, 1.363, 6.475], [1.678, 7.81, 5.367], [0.651, 1.986, 10.395], [3.056, 0.869, 10.493], [9.574, 1.588, 8.483], [8.684, 0.436, 10.616], [6.959, 4.02, 9.954], [9.501, 5.211, 11.608], [5.7, 3.768, 11.192], [1.025, 2.388, 5.81], [9.637, 4.157, 6.558], [4.038, 8.484, 6.019], [7.383, 0.137, 8.434], [5.687, 0.768, 6.625], [5.214, 8.304, 10.596], [4.384, 4.798, 11.819], [9.871, 6.46, 10.677], [10.448, 8.305, 9.1], [4.419, 1.006, 9.754], [8.146, 4.611, 10.89], [1.365, 6.654, 7.748], [8.922, 6.267, 8.179], [7.85, 7.993, 9.876], [2.433, 7.848, 10.007], [2.509, 8.99, 6.125], [9.631, 7.807, 15.024], [2.26, 10.498, 5.6], [5.525, 1.125, 10.966], [4.19, 7.248, 8.396], [8.236, 1.189, 9.302], [9.948, 6.637, 5.832], [6.011, 10.142, 7.766], [7.526, 5.428, 6.138], [4.008, 7.394, 9.98], [5.747, 3.474, 6.54], [7.163, 9.376, 12.062], [4.978, 2.168, 7.08], [9.176, 5.733, 13.147], [0.266, 4.238, 11.76], [4.911, 2.234, 8.723], [9.001, 5.64, 6.687], [7.322, 1.465, 12.644], [5.216, 6.1, 6.5], [1.629, 1.094, 8.024], [1.524, 3.695, 12.655], [0.963, 3.523, 8.187], [6.761, 8.142, 11.088], [9.235, 7.265, 9.421], [5.867, 2.064, 12.209], [5.851, 9.361, 15.741], [8.143, 0.164, 12.084], [4.23, 5.952, 10.721], [4.921, 5.219, 13.306], [2.854, 8.734, 16.574], [6.573, 4.87, 8.593], [2.074, 9.091, 7.678], [3.172, 4.919, 16.784], [4.905, 2.366, 13.416], [1.55, 2.18, 13.119], [7.499, 9.124, 15.333], [8.224, 7.718, 15.877], [6.244, 4.941, 6.986], [4.938, 7.596, 7.028], [1.471, 7.997, 8.673], [6.199, 8.6, 7.3], [1.042, 6.544, 6.149], [1.518, 5.007, 5.865], [0.704, 3.779, 6.585], [9.966, 8.967, 18.403], [8.549, 1.291, 15.302], [6.474, 6.314, 20.685], [9.974, 3.791, 20.495], [6.313, 3.952, 18.235], [8.223, 5.198, 20.977], [8.219, 9.078, 22.431], [8.287, 10.224, 18.874], [6.473, 3.789, 20.493], [9.833, 10.281, 16.848], [2.973, 6.313, 20.686], [4.75, 9.178, 14.6], [4.722, 5.199, 20.977], [1.222, -0.049, 20.963], [8.226, 6.639, 22.497], [7.82, 2.533, 17.556], [9.972, 1.07, 20.677], [7.398, 6.444, 15.34], [5.828, 8.163, 16.856], [2.974, 4.054, 11.942], [5.464, 5.688, 18.635], [4.72, 9.078, 22.434], [4.723, 6.638, 22.5], [1.356, 5.047, 18.833], [6.47, 9.042, 20.481], [4.721, 3.825, 22.446], [9.973, 6.316, 20.675], [4.721, 1.383, 22.491], [9.973, 9.045, 20.479], [6.474, 7.788, 22.067], [2.906, 9.294, 18.434], [4.756, 9.819, 18.875], [2.973, 9.039, 20.48], [7.856, 3.142, 15.382], [10.037, 4.432, 17.961], [1.354, 10.382, 15.05], [1.822, 7.057, 15.009], [1.222, 5.199, 20.976], [9.973, 7.786, 22.062], [1.224, 3.825, 22.448], [1.222, 1.382, 22.494], [2.937, 2.232, 16.557], [2.973, 7.788, 22.068], [2.972, 1.066, 20.675], [9.556, -0.096, 12.818], [7.85, 0.626, 17.141], [9.973, 2.532, 22.075], [6.472, 2.531, 22.073], [4.638, 3.023, 18.566], [2.76, 3.54, 18.18], [8.221, 3.824, 22.449], [8.251, 4.93, 18.783], [2.971, 3.789, 20.492], [7.39, 3.846, 13.633], [3.698, 7.402, 18.487], [4.721, -0.05, 20.961], [1.218, 6.638, 22.497], [6.472, 1.066, 20.679], [6.951, 5.718, 13.56], [2.202, 6.714, 17.079], [8.222, 1.383, 22.495], [2.698, 8.886, 14.485], [1.223, -0.036, 18.719], [6.027, 3.806, 16.124], [0.325, 5.931, 16.771], [1.221, 9.077, 22.433], [0.103, 5.847, 14.78], [8.222, -0.048, 20.962], [6.002, 0.305, 16.453], [9.41, 4.261, 15.848], [5.607, 7.744, 18.718], [2.972, 2.532, 22.071], [8.581, 7.8, 17.459], [6.832, 6.808, 11.969], [9.813, 9.975, 14.735], [1.467, 4.587, 14.044], [0.688, 2.788, 17.798], [2.085, 9.146, 12.731], [4.036, 3.51, 15.09], [1.13, 7.899, 18.382], [1.179, 1.09, 16.73], [1.386, 0.531, 11.758]]}, "notes_on_the_results": {"known_limit": "Where our DFT code holds a lanthanide's 4f shell in the core, it uses pslibrary's PAW files with an added f projector. That projector was set by agreement with VASP, so a repeat in VASP isn't wholly independent. "}, "run_times": ["melt and quench of 2 cells with the learned potential PET-MAD, 64 runs (154 atoms): 1,740 to 5,097 s each on 4 vCPUs (AMD EPYC, Intel Xeon).", "r²SCAN relaxation in our DFT code, 128 runs (154 atoms): 79 to 1,364 s each on 16 vCPUs (AMD EPYC, Intel Xeon).", "HSE06 single point in our DFT code, 4 runs (154 atoms): 399 to 471 s each on 16 vCPUs (AMD EPYC)."]}